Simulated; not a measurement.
{"formula": "Mg3In2S6", "space_group": "R3", "property": "piezoelectric response", "method": {"name": "r²SCAN+rVV10, from the Berry phases and stresses of strained cells, the Born charges and the vibrations at Γ, at 0 K, with the response to a field in r²SCAN", "program": "dft", "known_error": "In our tests of r²SCAN on three crystals like wurtzite, d₃₃ was 2 to 20% from the measured one, and a soft crystal's coefficients, or those whose electrons' and atoms' parts largely cancel, can be much further off."}, "notes": ["The coefficients are the independent ones of one domain, in Voigt's notation, with x along a and y in the plane of a and b. e is for a held strain, and d for a free crystal. Both change sign in the inverted crystal.", "The remaining notes are on the crystal's structure and ground state.", "The gap in r²SCAN+rVV10 is typically 20 to 30% too narrow, by our tests."], "values": {"largest_longitudinal_e_C_per_m2": 0.66, "largest_longitudinal_d_pC_per_N": 15.1, "largest_shear_d_pC_per_N": 20.3, "size_of_hydrostatic_d_pC_per_N": 0.7, "largest_longitudinal_g_mV_m_per_N": 146, "largest_thickness_coupling_k2_percent": 6.6, "largest_shear_thickness_coupling_k2_percent": 9.5, "largest_clamped_film_e31f_C_per_m2": 0.57, "largest_harvesting_figure_GPa": 3.5, "e_C_per_m2": {"e11": -0.01, "e14": 0.03, "e15": -0.18, "e22": 0.0, "e31": -0.33, "e33": 0.66}, "d_pC_per_N": {"d11": -0.4, "d14": 1.8, "d15": -11.0, "d22": 0.0, "d31": -7.9, "d33": 15.1}, "elastic_constants_GPa": {"C11": 60.3, "C12": 30.3, "C13": 25.3, "C33": 70.0, "C44": 16.8, "C14": -0.1, "C15": -0.1}}, "structure": {"cell": {"a": 6.942, "c": 19.256}, "sites": [["Mg", "9b", 0.0017, 0.321, 0], ["In", "3a", 0, 0, 0.1631], ["In", "3a", 0, 0, 0.5002], ["S", "3a", 0, 0, 0.294], ["S", "3a", 0, 0, 0.6294], ["S", "3a", 0, 0, 0.9594], ["S", "9b", 0.0149, 0.3456, 0.4613]], "relaxed_in": "r²SCAN+rVV10", "starting_structure": "a calculated one, made by putting other elements into a structure from the Materials Project or the Crystallography Open Database and relaxing it with the learned potential PET-OMat"}, "ground_state": {"method": "r²SCAN+rVV10", "program": "dft", "energy_above_hull_meV_per_atom": 78, "magnetic_order": "none"}, "notes_on_the_results": {"notes": ["The longitudinal e is largest in size along c, at +0.66 C/m². Of that, −0.46 comes from the electrons with the atoms held, and +1.12 from the atoms' shifts.", "A plate's most nearly longitudinal thickness vibration has a coupling k² of up to 6.6%, with the plate's normal along c. Along it, the static permittivity with the cell held is 10.0, and the stiffness against stretching is 70 GPa. A shear thickness vibration's k² is up to 9.5%, with the normal along (x, y, z) = (0.58, 0.00, 0.81). Its motion is along (x, y, z) = (0.86, −0.03, −0.50), with an e of 0.40 C/m² in size and a stiffness at zero field of 19.4 GPa. The static permittivity along that normal is 9.0.", "In a film that its substrate holds in the plane, the transverse coefficient e₃₁,f, which is the charge on its faces for a stretch in the plane, is up to 0.57 C/m² in size, with the film's normal along c. With that normal, e₃₁,f is −0.57 C/m² for any stretch in the plane. Of the −0.57, +0.39 comes from the electrons with the atoms held, and −0.96 from the atoms' shifts. The harvesting figure e₃₁,f²/ε is up to 3.5 GPa, with the normal along c, where the film's relative permittivity is 10.7.", "In size, the largest longitudinal d is 15.1 pC/N, along c. The largest voltage coefficient g of a plate with electrodes on its faces, which is d over the free crystal's permittivity, both along its normal, is 146 mV m/N, along c. The largest shear coefficient of any cut is 20.3 pC/N in size, with the field along (x, y, z) = (0.53, 0.00, 0.85), and the shear in a plane that contains the field. The hydrostatic coefficient, which is the polarisation that an equal pressure on all sides gives, is 0.7 pC/N in size. For a field along the polar axis, in whichever sense gives the larger result, the least of the three principal strain coefficients is −7.9 pC/N."]}, "run_times": {"this_property": ["r²SCAN+rVV10 finite-difference Γ-point phonons with their ground state (11 atoms, 4×4×4 k-mesh): 76 s on 16 vCPUs (AMD EPYC).", "r²SCAN DFPT permittivity and Born charges with their ground state (11 atoms, 4×4×4 k-mesh, further k-points of its own for the field's response): 25 s on 16 vCPUs (AMD EPYC).", "r²SCAN+rVV10 single point with Berry-phase polarisation, 5 runs (11 atoms, 4×4×4 k-mesh): 8 to 18 s each on 4 vCPUs, summing to 65 s.", "Together these used 31 vCPU-minutes."]}}